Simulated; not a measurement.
{"material": "amorphous Ge₃₆As₂₀Se₄₄", "nominal_atomic_percent": {"As": 20.0, "Ge": 36.0, "Se": 44.0}, "how_its_cells_were_made": "A learned potential (a NEP) cooled 6 melts of about 100 atoms (starting temperature 1200 K) at 0.7 K/ps, under 0.3 GPa, and another, PET-MAD, annealed them. VASP, in r²SCAN+rVV10 without spin, then relaxed each glass's atoms and volume at 0 K. The melts were cooled under a load, which was chosen to bring six trial glasses near their measured densities. So fast a quench leaves more disorder than a real glass has, and the composition may really crystallise or unmix.", "cell": "Number 5 of 6. One cell's values scatter about the glass's.", "atoms_in_the_cell": {"As": 20, "Ge": 36, "Se": 44}, "structure": {"method": "A learned potential's quench, last relaxed in r²SCAN+rVV10 by our DFT code.", "cubic_cell_side_angstrom": 14.045, "positions_angstrom": {"As": [[13.3, 1.16, 0.35], [2.52, 7.17, 2.7], [13.68, 1.96, 5.84], [1.2, 10.98, 3.91], [12.28, 12.14, 5.86], [1.52, 0.58, 13.72], [2.83, 0.4, 3.29], [0.72, 13.39, 4.02], [4.02, 9.08, 2.76], [0.59, 8.45, 1.87], [11.45, 12.25, 9.91], [5.08, 13.86, 13.13], [2.56, 10.94, 1.87], [1.62, 4.26, 8.54], [6.99, 12.26, 13.19], [2.35, 8.1, 6.64], [4.57, 5.01, 5.79], [4.24, 12.76, 2.17], [0.14, 0.61, 7.87], [3.53, 12.47, 11.77]], "Ge": [[11.97, 13.57, 7.87], [7.02, 9.0, 1.22], [4.46, 0.87, 8.95], [11.32, 5.35, 3.14], [12.46, 13.24, 13.22], [6.81, 10.87, 4.86], [2.31, 2.02, 1.53], [3.05, 5.73, 0.58], [1.0, 8.51, 10.63], [7.38, 3.63, 3.33], [11.08, 3.09, 8.13], [7.34, 3.52, 9.12], [0.25, 2.41, 9.56], [0.68, 4.98, 0.84], [9.04, 7.54, 5.24], [5.11, 11.59, 10.09], [9.87, 7.03, 13.9], [13.11, 13.53, 2.16], [13.0, 6.62, 1.5], [8.01, 3.51, 0.92], [1.84, 2.98, 6.36], [0.92, 5.42, 10.88], [6.68, 4.81, 13.16], [1.42, 2.15, 11.83], [2.04, 8.98, 13.84], [7.69, 5.54, 6.04], [8.14, 9.21, 3.51], [10.07, 11.05, 5.48], [5.53, 1.28, 11.22], [9.88, 0.84, 0.9], [3.79, 3.36, 9.34], [7.0, 8.12, 12.21], [3.4, 9.91, 5.1], [5.3, 2.59, 5.91], [2.33, 9.4, 8.71], [13.51, 10.5, 7.27]], "Se": [[12.94, 11.54, 0.8], [10.36, 3.16, 0.58], [1.48, 11.53, 8.01], [3.71, 3.16, 11.76], [9.31, 9.26, 6.9], [6.89, 1.79, 7.55], [5.51, 9.64, 6.44], [8.64, 5.99, 12.09], [10.12, 13.54, 13.0], [6.12, 1.69, 3.92], [5.98, 5.62, 3.89], [4.88, 12.28, 4.43], [4.48, 9.33, 9.8], [9.32, 4.74, 8.51], [8.27, 12.59, 5.7], [3.45, 1.11, 6.43], [13.39, 13.09, 11.04], [7.53, 1.05, 0.99], [0.43, 3.18, 2.43], [5.87, 7.04, 0.26], [10.15, 10.45, 3.16], [5.54, 10.48, 13.97], [0.01, 8.37, 6.3], [12.11, 7.27, 13.39], [2.53, 14.01, 10.23], [9.14, 3.9, 4.88], [11.3, 7.16, 4.82], [4.09, 3.54, 1.22], [5.53, 5.06, 9.23], [2.52, 7.02, 11.84], [9.23, 6.21, 1.94], [13.34, 6.99, 10.02], [0.41, 10.03, 12.32], [8.9, 9.25, 13.62], [5.15, 12.75, 8.05], [10.91, 0.14, 2.95], [12.55, 4.04, 6.52], [13.98, 4.02, 12.77], [12.13, 3.14, 10.26], [7.35, 11.64, 10.9], [12.12, 10.08, 9.19], [10.14, 1.02, 7.46], [7.65, 2.42, 11.24], [2.6, 4.32, 4.57]]}}, "density": {"method": "The volume that VASP's r²SCAN+rVV10 gave after the learned potential's quench.", "known_error": "It was about 4% under the measured density in 32 chalcogenide glasses and films.", "g_per_cm3": 4.55}, "thermal_conductivity": {"method": "Calculated by the harmonic theory of Allen and Feldman, in r²SCAN+rVV10 without spin, by our plane-wave PAW DFT code. That relaxed the cell's atoms again at its volume, to 0.003 eV/Å, and found its force constants by perturbation theory, at 300 eV and Γ. They were interpolated to 4×4×4 wavevectors. The long-ranged forces of the Born charges are left out in this cell, where the filled and empty levels at that k-point, which may be a defect's, lie within 0.5 eV, and the levels there are smeared by 0.05 eV. A mode's diffusivity sums its couplings to the others by the heat flux, and we gave that sum's delta function a Gaussian's standard deviation of 0.44 meV, which is four spacings of the lower half of the modes. The modes have Bose–Einstein statistics, and the structure is frozen at every temperature. Anharmonicity, the long free paths of sound waves, any electrons' heat and a film's interfaces are left out.", "known_error": "It usually reads low, and it failed its check on changes. For about 35 chalcogenide glasses and films at room temperature, it gave a median of about 0.75 of the measured value, and 0.6 to 1.15 for eight in ten. Most bulk selenides read about 0.7, as did Ge₂Sb₂Te₅, the best-measured film, while one laboratory's films and two Te-rich glasses mostly read high. It followed the changes among bulk Ge–Ga–Se glasses, but among like tellurides it did worse than assuming none. Other temperatures are unchecked, and many such glasses soften or crystallise below 600 K.", "at_300_k_w_per_m_k": 0.161, "along_x_y_and_z_at_300_k_w_per_m_k": [0.173, 0.149, 0.162], "by_temperature_w_per_m_k": {"100 K": 0.143, "150 K": 0.153, "200 K": 0.158, "250 K": 0.16, "300 K": 0.161, "400 K": 0.163, "500 K": 0.163, "600 K": 0.164}}, "run_times": ["r²SCAN+rVV10 relaxation, perturbation theory and Allen–Feldman sums in our DFT code (100 atoms): 900 s on 16 vCPUs (AMD EPYC)."]}